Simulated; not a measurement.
{"formula": "LiMnNpS4", "space_group": "C2/c", "property": "band gap", "method": {"name": "HSE06, without phonons or spin–orbit coupling", "program": "dft", "known_error": "We have no test on such magnets, and in our tests on four magnetic dioxides of actinides HSE06 missed the measured gap by 0.3 eV on average."}, "notes": ["The least direct gap is taken within one spin.", "HSE06's band edges were sought on its k-mesh, at points where the ground state's bands lie at or near their edges, and where its own levels pointed to a narrower gap. So a place that symmetry doesn't fix is usually taken from those bands, and is only rough.", "HSE06 can hold up moments and open a false gap in a compound that is really a metal, as many with one d electron or a mixed valence are.", "Spin–orbit coupling, which is left out, splits a partly filled f shell, and may change this gap markedly.", "Coordinates of k are in the reciprocal axes of the conventional cell.", "The remaining notes are on the crystal's structure and ground state.", "A partly filled 5f shell has several states in r²SCAN, and a calculation can end in one that is up to 0.1 eV per atom above the lowest, with another gap and another ranking of the magnetic orders. An order of the 5f electrons can distort a crystal far more here than it really does: in our tests it strained a cubic one by 3.5%.", "The ground state's moments on neptunium are the spins alone, without the orbital moments that spin–orbit coupling brings. The real moments on neptunium, and their order, may be quite different, or they may vanish.", "r²SCAN puts the filled 5f levels of neptunium too high and the empty ones too low, so the real gap may be much wider than r²SCAN's.", "r²SCAN can choose the wrong magnetic order, or give one to a crystal that really has none."], "caution": "The crystal's structure or ground state is in some doubt; see the notes after the results.", "values": {"band_gap_eV": 0.87, "gap_type": "indirect", "valence_top_at": "near k = (0.49, 0, −0.08)", "conduction_bottom_at": "near k = (0.9, 0, −0.7)", "least_direct_gap_eV": 0.97, "least_direct_gap_at": "near k = (0.91, 0, −0.22)", "band_gap_with_spin_orbit_eV": null}, "structure": {"cell": {"a": 10.723, "b": 10.125, "c": 7.531, "beta": 131.39}, "sites": [["Li", "4e", 0, 0.3814, 0.25], ["Mn", "4a", 0, 0, 0], ["Np", "4c", 0.25, 0.25, 0], ["S", "8f", 0.009, 0.2374, 0.5184], ["S", "8f", 0.2172, 0.0082, 0.4832]], "relaxed_in": "r²SCAN", "starting_structure": "a calculated one from the Alexandria database"}, "ground_state": {"method": "r²SCAN", "program": "dft", "energy_above_hull_meV_per_atom": 34, "band_gap_eV": 0.24, "band_gap_with_spin_orbit_eV": 0.24, "magnetic_order": "ferromagnetic", "kind_of_order_is_decided_in_this_method": false}, "notes_on_the_results": {"notes": ["Both edges belong to the majority spin.", "HSE06 with spin–orbit coupling isn't set up here for magnets. The change that the coupling makes in r²SCAN would leave a gap of 0.87 eV, but what it does to this partly filled shell there needn't hold in HSE06.", "The remaining notes are on the crystal's structure and ground state.", "The crystal's relaxation began in space group Imma with 14 atoms in the primitive cell, and didn't keep that symmetry.", "The gap depends on the magnetic order: on the k-points of the final runs in r²SCAN, an order with opposed spins at +12.3 meV per Mn or Np atom has a gap about 0.4 eV wider than the given order's."]}, "run_times": {"this_property": ["HSE06 single point with band energies, with its SCF unconverged, 2 runs (14 atoms, 3×3×3 k-mesh, bands at 8 k-points, spin-polarised): 52 s to 2.6 min each on 16 vCPUs (Intel Xeon).", "PBEsol+U single point, 2 runs (14 atoms, 2×2×2 k-mesh, spin-polarised): 17 s to 3.0 min each on 4 vCPUs (Intel Xeon).", "PBEsol+U search for the lowest filling of the orbitals (14 atoms, 2×2×2 k-mesh, spin-polarised, light settings): 3.4 min on 4 vCPUs (Intel Xeon).", "HSE06 single point with band energies, 3 runs (14 atoms, 3×3×3 k-mesh, spin-polarised): from 4.8 min (bands at 8 k-points) to 16 min (bands at 14 k-points) on 16 vCPUs (Intel Xeon), summing to 28 min.", "Together these used 9.0 vCPU-hours."]}}